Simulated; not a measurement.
{"material": "amorphous Si₀.₉Ta₀.₁O₁.₄₉N₀.₃₇ on GaN", "family": "amorphous insulators on GaN and silicon carbide", "design": {"channel": "GaN", "host": "Si", "guest": "Ta", "share": 0.1, "nitrogen": 0.2}, "what": "one cell of amorphous Si₀.₉Ta₀.₁O₁.₄₉N₀.₃₇", "formula": "Ta4N14O61Si36", "method": "Quenched from the melt with the learned potential PET-MAD, which also gave the vibrations, and relaxed with its cell in r²SCAN (our DFT code). The gap with vibrations is from one snapshot, so its difference from the gap at rest is noisy. A gap is at Γ. It passes over one filled level for every 20 anions, and up to as many empty ones that are spread over fewer than ten atoms. The optical permittivity is from r²SCAN in VASP.", "check_against_measurements": {"summary": "Barriers for holes were compared with 18 photoemission values from three groups, mostly of simple oxides on GaN. A change of insulator within one group's values was 0.63 eV off, against 1.03 eV for predicting no change, but among the metal oxides alone it was hardly better than predicting no change. Barriers for electrons failed the same check (1.6 eV off, no better than no change), and oxynitrides, the interface's own dipole and the other properties are unchecked.", "properties": {"barrier for holes": {"bar": "missed, with an error in a change of 0.63 eV, where 0.5 was allowed and predicting no change gives 1.03", "least_change_taken_as_resolved": "0.65 eV"}}, "failed": {"barrier for electrons": "an error in a change of 1.63 eV, against a bar of 0.50 and 1.60 for predicting no change"}}, "known_limit": "Against 12 measured cases on GaN and SiC, ten of this method's conduction edges were within about 0.8 eV, as often high as low. MgO's was about 3 eV too low, and that of an oxide of Al and Ti 1.5 eV too high. So a change in the barrier for electrons between insulators was no better than predicting none.", "caveats": ["By our own rule, a cell is partly crystallised if its cations' strongest Bragg peak is over half a perfect crystal's. Glassy ones have 0.15 to 0.4 of it, and some lie between.", "The hybrid's gaps of these glasses can miss those of real films by about 2 eV either way. Silica's is 9.9 eV against a measured 8.9 (Afanas'ev and Stesmans, 2000), and MgO's barriers on GaN are 2.3 eV for holes and 0.1 for electrons, against a measured 1.2 and 2.8 (Supardan and colleagues, 2019)."], "quench_ps": 13.8, "partly_crystallised": false, "density_g_cm3": 2.993, "optical_permittivity_zz": 2.658, "gap_ev": {"r2scan": 4.442, "hse06": 5.489, "dielectric_dependent_pbe0": 7.43, "dielectric_dependent_pbe0_with_vibrations": 6.999}, "cations": {"Si": {"anions_around": 4.028, "median_bond_angstrom": 1.63}, "Ta": {"anions_around": 5.25, "median_bond_angstrom": 1.946}}, "largest_force_left_ev_angstrom": 0.036, "structure_from_learned_potential": {"lattice_angstrom": [[11.747, 0.0, 0.0], [0.0, 11.747, 0.0], [0.0, 0.0, 11.747]], "sites_fractional": [["Si", 0.8438, 0.3832, 0.7873], ["O", 0.4739, 0.8319, 0.6279], ["O", 0.8466, 0.4353, 0.1273], ["O", 0.5395, 0.455, 0.7316], ["O", 0.6419, 0.6731, 0.3853], ["O", 0.0429, 0.8398, 0.5668], ["Si", 0.8171, 0.5693, 0.1234], ["Si", 0.7351, 0.1658, 0.379], ["O", 0.271, 0.8093, 0.73], ["Si", 0.6897, 0.9554, 0.2555], ["N", 0.1709, 0.245, 0.3373], ["O", 0.2318, 0.2675, 0.5533], ["Si", 0.2408, 0.2669, 0.0381], ["Ta", 0.3629, 0.9418, 0.6593], ["O", 0.3983, 0.2043, 0.3527], ["O", 0.7619, 0.2837, 0.8485], ["O", 0.4097, 0.6396, 0.7109], ["Ta", 0.0555, 0.0565, 0.0558], ["O", 0.9398, 0.9349, 0.7852], ["O", 0.3376, 0.832, 0.2023], ["Si", 0.5164, 0.6381, 0.4278], ["Si", 0.7116, 0.7065, 0.924], ["N", 0.7458, 0.8182, 0.2383], ["O", 0.1279, 0.4488, 0.474], ["Si", 0.637, 0.2816, 0.913], ["Si", 0.0243, 0.7115, 0.0957], ["O", 0.2335, 0.6124, 0.3663], ["N", 0.7512, 0.2401, 0.2511], ["O", 0.8056, 0.7731, 0.8467], ["O", 0.7634, 0.034, 0.3439], ["O", 0.2458, 0.9371, 0.5489], ["O", 0.9806, 0.3092, 0.2511], ["O", 0.3163, 0.1945, 0.9475], ["O", 0.4556, 0.2558, 0.5621], ["Si", 0.2067, 0.8634, 0.1814], ["Si", 0.458, 0.5195, 0.6458], ["O", 0.4408, 0.753, 0.4283], ["O", 0.3497, 0.4464, 0.6103], ["O", 0.8628, 0.3438, 0.6561], ["Si", 0.3431, 0.3079, 0.6192], ["Si", 0.3308, 0.5457, 0.2948], ["O", 0.8415, 0.7548, 0.5352], ["Si", 0.0723, 0.2043, 0.2393], ["O", 0.1648, 0.9187, 0.2989], ["N", 0.646, 0.8099, 0.0015], ["N", 0.6011, 0.6454, 0.8468], ["Si", 0.6659, 0.9564, 0.0051], ["Si", 0.4743, 0.1613, 0.4621], ["O", 0.0278, 0.6496, 0.4568], ["O", 0.5254, 0.975, 0.9894], ["Si", 0.4055, 0.7257, 0.1478], ["Si", 0.5075, 0.8388, 0.9596], ["Si", 0.3958, 0.1837, 0.8346], ["Si", 0.7301, 0.8158, 0.589], ["O", 0.6449, 0.2187, 0.0348], ["Si", 0.5346, 0.7364, 0.7346], ["N", 0.5529, 0.9477, 0.2951], ["O", 0.605, 0.173, 0.4227], ["Si", 0.0031, 0.0568, 0.769], ["Si", 0.8879, 0.7956, 0.2265], ["Si", 0.1116, 0.959, 0.5666], ["O", 0.2124, 0.6373, 0.5855], ["Si", 0.9649, 0.7719, 0.475], ["O", 0.0567, 0.027, 0.4593], ["O", 0.7833, 0.6111, 0.9952], ["O", 0.1113, 0.028, 0.6857], ["O", 0.3413, 0.605, 0.1698], ["N", 0.7155, 0.0218, 0.1246], ["O", 0.4903, 0.8356, 0.8228], ["N", 0.9561, 0.8474, 0.346], ["N", 0.9748, 0.4276, 0.8437], ["O", 0.7044, 0.5877, 0.198], ["N", 0.036, 0.0882, 0.9045], ["O", 0.607, 0.4166, 0.9313], ["O", 0.3804, 0.0591, 0.7707], ["O", 0.6634, 0.8814, 0.4898], ["Si", 0.1336, 0.3099, 0.4661], ["N", 0.1278, 0.1987, 0.101], ["O", 0.6486, 0.7249, 0.6535], ["Ta", 0.5141, 0.9007, 0.439], ["Ta", 0.1004, 0.4987, 0.9004], ["O", 0.3368, 0.2769, 0.7515], ["O", 0.759, 0.493, 0.7824], ["O", 0.7515, 0.9156, 0.6813], ["O", 0.5316, 0.7231, 0.1977], ["O", 0.0458, 0.6229, 0.9915], ["O", 0.3245, 0.2761, 0.1484], ["O", 0.8634, 0.2131, 0.0781], ["O", 0.1923, 0.3876, 0.9796], ["O", 0.0165, 0.2617, 0.5144], ["O", 0.4114, 0.7573, 0.0133], ["O", 0.5312, 0.5688, 0.5444], ["O", 0.305, 0.4139, 0.3068], ["Si", 0.8628, 0.3102, 0.1826], ["Si", 0.04, 0.9714, 0.3328], ["O", 0.1967, 0.5909, 0.7998], ["N", 0.0074, 0.0726, 0.235], ["O", 0.1771, 0.95, 0.0759], ["N", 0.4438, 0.0298, 0.5216], ["Si", 0.1492, 0.5851, 0.4725], ["O", 0.958, 0.8432, 0.1062], ["Si", 0.8096, 0.9046, 0.805], ["Si", 0.9035, 0.2325, 0.5864], ["Si", 0.6558, 0.7039, 0.2511], ["Si", 0.2609, 0.6751, 0.7082], ["N", 0.9205, 0.6555, 0.1832], ["O", 0.5299, 0.216, 0.851], ["O", 0.8131, 0.199, 0.4877], ["O", 0.7455, 0.9891, 0.8958], ["Si", 0.6285, 0.5052, 0.8263], ["O", 0.9249, 0.1378, 0.6858], ["O", 0.1466, 0.7417, 0.1488], ["Si", 0.7369, 0.1649, 0.1218], ["Si", 0.3049, 0.2788, 0.2856], ["O", 0.4581, 0.5489, 0.3445]]}, "structure_after_r2scan": {"lattice_angstrom": [[11.846, -0.018, 0.006], [-0.018, 11.604, 0.159], [0.006, 0.159, 11.736]], "sites_fractional": [["Si", 0.8417, 0.3853, 0.7856], ["O", 0.4728, 0.8227, 0.6237], ["O", 0.8492, 0.4383, 0.1287], ["O", 0.5403, 0.4542, 0.7295], ["O", 0.6318, 0.6817, 0.3874], ["O", 0.0475, 0.8378, 0.5691], ["Si", 0.8149, 0.5715, 0.1293], ["Si", 0.7351, 0.1671, 0.3803], ["O", 0.2728, 0.8071, 0.7298], ["Si", 0.6917, 0.9567, 0.2566], ["N", 0.1702, 0.242, 0.3366], ["O", 0.2325, 0.2615, 0.5526], ["Si", 0.2387, 0.2633, 0.0368], ["Ta", 0.3668, 0.9392, 0.6606], ["O", 0.398, 0.2027, 0.3527], ["O", 0.7573, 0.2838, 0.8457], ["O", 0.4049, 0.6339, 0.7172], ["Ta", 0.0553, 0.0491, 0.0571], ["O", 0.9428, 0.9309, 0.7878], ["O", 0.3391, 0.8311, 0.201], ["Si", 0.5069, 0.6421, 0.4268], ["Si", 0.7069, 0.707, 0.9255], ["N", 0.7479, 0.8187, 0.2393], ["O", 0.1314, 0.4461, 0.4741], ["Si", 0.6342, 0.2808, 0.9113], ["Si", 0.0245, 0.7124, 0.0971], ["O", 0.2325, 0.6129, 0.3623], ["N", 0.7524, 0.241, 0.2502], ["O", 0.8038, 0.7718, 0.8493], ["O", 0.7634, 0.0347, 0.3455], ["O", 0.2488, 0.943, 0.5525], ["O", 0.9821, 0.3073, 0.249], ["O", 0.3143, 0.1904, 0.9478], ["O", 0.4553, 0.2549, 0.5611], ["Si", 0.2083, 0.8601, 0.1829], ["Si", 0.4541, 0.5191, 0.6475], ["O", 0.4305, 0.7567, 0.4225], ["O", 0.3492, 0.445, 0.6071], ["O", 0.8632, 0.3467, 0.6548], ["Si", 0.3426, 0.3049, 0.617], ["Si", 0.3291, 0.5458, 0.292], ["O", 0.8446, 0.7549, 0.54], ["Si", 0.0729, 0.2017, 0.2377], ["O", 0.1664, 0.914, 0.3001], ["N", 0.6438, 0.8137, 0.9986], ["N", 0.5976, 0.646, 0.848], ["Si", 0.6688, 0.9607, 0.003], ["Si", 0.4759, 0.1615, 0.4619], ["O", 0.0296, 0.6468, 0.4614], ["O", 0.5304, 0.9842, 0.9825], ["Si", 0.4081, 0.728, 0.1437], ["Si", 0.509, 0.8474, 0.9545], ["Si", 0.3945, 0.181, 0.8358], ["Si", 0.7335, 0.817, 0.591], ["O", 0.6437, 0.2179, 0.0347], ["Si", 0.5357, 0.7374, 0.7333], ["N", 0.556, 0.9478, 0.2949], ["O", 0.6056, 0.1762, 0.4222], ["Si", 0.0041, 0.0556, 0.7699], ["Si", 0.8893, 0.7974, 0.2291], ["Si", 0.1145, 0.9598, 0.5682], ["O", 0.2172, 0.6367, 0.5823], ["Si", 0.9676, 0.7701, 0.4798], ["O", 0.0609, 0.0265, 0.4578], ["O", 0.7746, 0.6111, 0.0018], ["O", 0.1101, 0.0292, 0.6854], ["O", 0.3434, 0.6055, 0.1655], ["N", 0.7186, 0.0225, 0.1237], ["O", 0.4934, 0.8422, 0.8168], ["N", 0.9575, 0.8455, 0.3488], ["N", 0.9702, 0.4286, 0.8448], ["O", 0.7078, 0.5864, 0.2112], ["N", 0.0378, 0.0843, 0.9053], ["O", 0.6051, 0.4161, 0.9307], ["O", 0.38, 0.0567, 0.7713], ["O", 0.6649, 0.8834, 0.4922], ["Si", 0.1342, 0.3057, 0.4655], ["N", 0.1262, 0.1948, 0.0998], ["O", 0.6518, 0.7255, 0.6572], ["Ta", 0.5166, 0.8983, 0.4388], ["Ta", 0.0949, 0.4991, 0.9018], ["O", 0.3366, 0.2756, 0.7505], ["O", 0.757, 0.4961, 0.7804], ["O", 0.7562, 0.918, 0.6809], ["O", 0.5341, 0.7219, 0.1916], ["O", 0.0429, 0.6259, 0.9922], ["O", 0.3218, 0.2725, 0.147], ["O", 0.8621, 0.218, 0.0761], ["O", 0.1904, 0.3867, 0.978], ["O", 0.0163, 0.2603, 0.5149], ["O", 0.4117, 0.7666, 0.0095], ["O", 0.5241, 0.5775, 0.5471], ["O", 0.3031, 0.4124, 0.3026], ["Si", 0.8645, 0.3104, 0.1825], ["Si", 0.0431, 0.9684, 0.3339], ["O", 0.191, 0.5892, 0.7979], ["N", 0.0072, 0.0695, 0.2348], ["O", 0.1805, 0.9478, 0.0749], ["N", 0.4495, 0.027, 0.5226], ["Si", 0.1518, 0.584, 0.4719], ["O", 0.9626, 0.8495, 0.1084], ["Si", 0.8123, 0.9049, 0.8054], ["Si", 0.9026, 0.2342, 0.5867], ["Si", 0.6548, 0.7055, 0.2526], ["Si", 0.2608, 0.6719, 0.707], ["N", 0.9193, 0.6582, 0.1836], ["O", 0.5273, 0.2149, 0.8517], ["O", 0.8124, 0.2014, 0.4883], ["O", 0.7517, 0.992, 0.895], ["Si", 0.6273, 0.5057, 0.8239], ["O", 0.9234, 0.1373, 0.6877], ["O", 0.1457, 0.7387, 0.1518], ["Si", 0.7377, 0.1675, 0.1212], ["Si", 0.3034, 0.276, 0.284], ["O", 0.4537, 0.5486, 0.3464]]}, "run_times": ["r²SCAN and HSE06 on the channel's crystal in our DFT code (4 atoms): 11 s on 16 vCPUs (Intel Xeon).", "melt, quench and vibrations of the glass with PET-MAD, 6 runs (115 atoms): 1,166 to 3,035 s each on 4 vCPUs (AMD EPYC, Intel Xeon).", "r²SCAN relaxation of the glass in our DFT code, 6 runs (115 atoms): 168 to 322 s each on 16 vCPUs (Intel Xeon).", "levels of the glass in our DFT code, once with HSE06 and twice with dielectric-dependent PBE0, 6 runs (115 atoms): 246 to 887 s each on 16 vCPUs (Intel Xeon).", "melt and quench of the insulator on the channel with PET-MAD, 10 runs (299 atoms): 1,295 to 3,279 s each on 16 vCPUs (AMD EPYC).", "r²SCAN relaxation of the stack in our DFT code, 10 runs (389 atoms): 381 to 1,177 s each on 16 vCPUs (Intel Xeon)."]}